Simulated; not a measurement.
{"formula": "Mn2NbAl", "space_group": "P4/mmm", "property": "relaxed structure and formation energy", "method": {"name": "r²SCAN", "program": "dft", "known_error": "On magnetic metals in our tests, it missed measured formation enthalpies by 0.08 eV per atom and volumes by 2% on average. Its competing phases and elements may have used any of our builds. Put on one zero, their energies agreed within 0.13 meV per atom in nine of ten, but about one magnetic run in fifty ended in another state."}, "notes": ["A learned potential took the relaxation's first steps, and DFT finished it. No distortion of lower symmetry was looked for, except any that an order of spins or orbitals brings, so the crystal may be unstable against one.", "The hull is built from a list of measured and predicted phases of these elements, in the same method. Most of those were relaxed by a learned potential and then loosely by DFT, which in a few left the potential's cell as it was.", "In our tests the cohesive energies of 22 transition metals missed by 0.4 eV per atom on average, and a compound carries its elements' errors in proportion.", "The states at the Fermi level are averaged over about 0.1 eV.", "r²SCAN can give a metal moments that are too large, or that the real one lacks, and can choose the wrong order.", "r²SCAN's large moments on Mn made several metals' volumes over 5% too large in our tests."], "values": {"formation_energy_eV_per_atom": -0.176, "energy_above_hull_meV_per_atom": 58, "cohesive_energy_eV_per_atom": 4.3, "band_gap_eV": 0.0, "states_at_fermi_level_per_eV_per_atom": 0.54, "unenhanced_sommerfeld_coefficient_mJ_per_K2_per_mol_of_atoms": 1.26, "density_g_per_cm3": 6.43, "volume_Å3_per_atom": 14.84, "magnetic_order": "ferrimagnetic", "kind_of_order_is_decided_in_this_method": true, "net_moment_μB_per_formula_unit": 4.33, "dimensions_of_bonding": 3, "is_polar": false, "nearest_neighbours_Å": {"Mn–Al": 2.68, "Mn–Nb": 2.68}, "neighbours": {"Mn": "4 Nb at 2.68 Å, 4 Al at 2.68 Å and 4 Mn at 3.04 Å", "Nb": "8 Mn at 2.68 Å, 4 Al at 3.04 Å and 2 Nb at 3.21 Å", "Al": "8 Mn at 2.68 Å and 4 Nb at 3.04 Å"}, "shortest_distances_of_other_pairs_Å": {"Al–Al": 3.21}, "lowest_mixture_of_other_formulas": [{"formula": "Mn3Al", "space_group": "I4/mmm", "share_of_atoms": 0.5, "formation_energy_eV_per_atom": -0.186, "structure_is_from": "our own calculations"}, {"formula": "Nb2Al", "space_group": "P4_2/mnm", "share_of_atoms": 0.25, "formation_energy_eV_per_atom": -0.349, "structure_is_from": "the Materials Project"}, {"formula": "Nb2Mn3Al", "space_group": "P6_3/mmc", "share_of_atoms": 0.25, "formation_energy_eV_per_atom": -0.19, "structure_is_from": "Alexandria"}], "energy_above_that_mixture_meV_per_atom": 52}, "structure": {"cell": {"a": 4.299, "c": 3.212}, "sites": [["Mn", "2e", 0, 0.5, 0.5], ["Nb", "1a", 0, 0, 0], ["Al", "1c", 0.5, 0.5, 0]], "relaxed_in": "r²SCAN", "before_relaxation": {"source": "a calculated one from the Open Quantum Materials Database", "space_group": "P4/mmm", "cell": {"a": 4.153, "c": 3.143}, "sites": [["Mn", "2e", 0, 0.5, 0.5], ["Nb", "1a", 0, 0, 0], ["Al", "1c", 0.5, 0.5, 0]]}}, "notes_on_the_results": {"notes": ["The formation energy is relative to antiferromagnetic δ-Mn (lower in r²SCAN than its usual form), bcc Nb and fcc Al.", "The crystal lies 58 meV per atom above another structure of this formula, one from the Materials Project in space group Fm-3m. That structure has a formation energy of −0.233 eV per atom and 15.0 Å³ per atom, and is listed with 4 atoms in its primitive cell. On its own mesh of k-points, that structure's gap is zero in r²SCAN."]}, "run_times": {"relaxation_and_ground_state": ["The learned potential PET-OMat, first guess at the structure, which DFT may not use (4 atoms): 10 s on 4 vCPUs (Intel Xeon).", "r²SCAN single point (4 atoms, 160 k-points, spin-polarised): 31 s on 4 vCPUs (AMD EPYC).", "r²SCAN relaxation (4 atoms, 686 k-points, spin-polarised, 12 steps): 25 s on 4 vCPUs (AMD EPYC).", "r²SCAN relaxation, 2 runs (spin-polarised): 17 s (4 atoms, 3,388 k-points, 5 steps) and 19 s (8 atoms, 288 k-points, 7 steps) on 16 vCPUs (AMD EPYC).", "r²SCAN single point, 9 runs (spin-polarised, light settings): from 7 s (4 atoms, 504 k-points) to 15 s (8 atoms, 252 k-points) on 4 vCPUs (AMD EPYC), summing to 99 s.", "r²SCAN single point (8 atoms, 792 k-points, spin-polarised): 13 s on 16 vCPUs (AMD EPYC).", "r²SCAN single point with band energies (4 atoms, 3,388 k-points, bands at 326 k-points, spin-polarised): 10 s on 16 vCPUs (AMD EPYC).", "Together these used 27 vCPU-minutes."]}}